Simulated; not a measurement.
{"series": "A molecule breaks one of a surface atom's bonds (the etchant: HF; the proton's relay: none; the surface: amorphous Si₃N₄ with 4.3 F and 4.3 NH per nm²; the site: 2; the atom's end groups: F; the atom's bonds to the solid: 3; the kind of bond: one to the solid)", "what_changes": "the bond", "about": "These values are gathered from the members' own records, and the series may have further members that aren't given here. A pair of members is compared in the methods that have both. The methods disagree on it if two put it in opposite orders, each by more than any stated margin, and it's otherwise too close to tell if one is within that margin. Signs are counted likewise. A percentage is null where the mean size is within the margin. Agreement between methods doesn't show that they're right.", "quantities": [{"quantity": "the barrier from the lowest earlier minimum on the surface to the saddle, in eV", "methods_and_checks": ["Plane-wave PAW DFT on slabs in VASP 6.6.1, with no zero-point terms. A learned potential proposed the structures, r²SCAN+rVV10 converged them, and any other method is a single point on those. Where 17 saddles from the same search were set against experiments, mostly for small molecules on silicon and metals, r²SCAN+rVV10's energy from the gas was off by 0.38 eV on average (70% of their mean size), and too low in 16. Against seven measured activation energies of eliminations from silanes, halodisilanes and germanes in the gas, r²SCAN+rVV10 with zero-point terms was off by 0.18 eV on average (8%), and missed our mark on the changes between like reactions (0.28 eV off, or about 100% of their mean size). On those molecules ωB97M-V (7%) and CCSD(T) (5%) met our marks. The highest step of one atom's removal didn't predict the measured activation energies of eight whole etches of Si and SiO₂, and missed our mark. Three of those, all by halogens or their atoms, had a stage for which no path to a stable product was found, and the other five were off by 0.8 eV on average (about 80%). These checks, and any counts of repeated searches, are from calculations in our DFT code, another code. The quickest 26 of 28 steps that were searched afresh in both codes had the same sort of outcome, though in one a search found only a part of the path. Their r²SCAN+rVV10 barriers and other energies differed by a mean 0.018 eV (under 2%), and by at most 0.05 eV but for two reaction energies (0.13 and 0.28 eV), whose searches probably found different products. The other 2 weren't compared. RPBE has no dispersion term, so can put a state that dispersion binds, as it does a large adsorbed molecule, far too high. The methods' agreement is therefore also counted without it."], "agreement": {"margin": 0.03, "all methods but RPBE": {"on_each_pair's_order": {"agree": 1, "disagree": 0}}, "all methods": {"on_each_pair's_order": {"agree": 1, "disagree": 0}}, "HSE06-D3(BJ) against r²SCAN+rVV10": {"on_each_pair's_order": {"agree": 1, "disagree": 0}, "mean_difference": 0.12, "mean_absolute_difference_as_percent_of_the_mean_size": 8.4}, "rev-vdW-DF2 against r²SCAN+rVV10": {"on_each_pair's_order": {"agree": 1, "disagree": 0}, "mean_difference": -0.015, "mean_absolute_difference_as_percent_of_the_mean_size": 1.1}, "RPBE against r²SCAN+rVV10": {"on_each_pair's_order": {"agree": 1, "disagree": 0}, "mean_difference": 0.175, "mean_absolute_difference_as_percent_of_the_mean_size": 12.3}}}, {"quantity": "the largest rise on the whole way from the reactants to the products, any desorption included, in eV", "methods_and_checks": ["Plane-wave PAW DFT on slabs in VASP 6.6.1, with no zero-point terms. A learned potential proposed the structures, r²SCAN+rVV10 converged them, and any other method is a single point on those. Where 17 saddles from the same search were set against experiments, mostly for small molecules on silicon and metals, r²SCAN+rVV10's energy from the gas was off by 0.38 eV on average (70% of their mean size), and too low in 16. Against seven measured activation energies of eliminations from silanes, halodisilanes and germanes in the gas, r²SCAN+rVV10 with zero-point terms was off by 0.18 eV on average (8%), and missed our mark on the changes between like reactions (0.28 eV off, or about 100% of their mean size). On those molecules ωB97M-V (7%) and CCSD(T) (5%) met our marks. The highest step of one atom's removal didn't predict the measured activation energies of eight whole etches of Si and SiO₂, and missed our mark. Three of those, all by halogens or their atoms, had a stage for which no path to a stable product was found, and the other five were off by 0.8 eV on average (about 80%). These checks, and any counts of repeated searches, are from calculations in our DFT code, another code. The quickest 26 of 28 steps that were searched afresh in both codes had the same sort of outcome, though in one a search found only a part of the path. Their r²SCAN+rVV10 barriers and other energies differed by a mean 0.018 eV (under 2%), and by at most 0.05 eV but for two reaction energies (0.13 and 0.28 eV), whose searches probably found different products. The other 2 weren't compared. RPBE has no dispersion term, so can put a state that dispersion binds, as it does a large adsorbed molecule, far too high. The methods' agreement is therefore also counted without it."], "agreement": {"margin": 0.03, "all methods but RPBE": {"on_each_pair's_order": {"agree": 1, "disagree": 0}}, "all methods": {"on_each_pair's_order": {"agree": 1, "disagree": 0}}, "HSE06-D3(BJ) against r²SCAN+rVV10": {"on_each_pair's_order": {"agree": 1, "disagree": 0}, "mean_difference": 0.12, "mean_absolute_difference_as_percent_of_the_mean_size": 8.4}, "rev-vdW-DF2 against r²SCAN+rVV10": {"on_each_pair's_order": {"agree": 1, "disagree": 0}, "mean_difference": -0.015, "mean_absolute_difference_as_percent_of_the_mean_size": 1.1}, "RPBE against r²SCAN+rVV10": {"on_each_pair's_order": {"agree": 1, "disagree": 0}, "mean_difference": 0.175, "mean_absolute_difference_as_percent_of_the_mean_size": 12.3}}}, {"quantity": "the saddle's energy from the gas, in eV", "methods_and_checks": ["Plane-wave PAW DFT on slabs in VASP 6.6.1, with no zero-point terms. A learned potential proposed the structures, r²SCAN+rVV10 converged them, and any other method is a single point on those. Where 17 saddles from the same search were set against experiments, mostly for small molecules on silicon and metals, r²SCAN+rVV10's energy from the gas was off by 0.38 eV on average (70% of their mean size), and too low in 16. Against seven measured activation energies of eliminations from silanes, halodisilanes and germanes in the gas, r²SCAN+rVV10 with zero-point terms was off by 0.18 eV on average (8%), and missed our mark on the changes between like reactions (0.28 eV off, or about 100% of their mean size). On those molecules ωB97M-V (7%) and CCSD(T) (5%) met our marks. The highest step of one atom's removal didn't predict the measured activation energies of eight whole etches of Si and SiO₂, and missed our mark. Three of those, all by halogens or their atoms, had a stage for which no path to a stable product was found, and the other five were off by 0.8 eV on average (about 80%). These checks, and any counts of repeated searches, are from calculations in our DFT code, another code. The quickest 26 of 28 steps that were searched afresh in both codes had the same sort of outcome, though in one a search found only a part of the path. Their r²SCAN+rVV10 barriers and other energies differed by a mean 0.018 eV (under 2%), and by at most 0.05 eV but for two reaction energies (0.13 and 0.28 eV), whose searches probably found different products. The other 2 weren't compared. RPBE has no dispersion term, so can put a state that dispersion binds, as it does a large adsorbed molecule, far too high. The methods' agreement is therefore also counted without it."], "agreement": {"margin": 0.03, "all methods but RPBE": {"on_each_pair's_order": {"agree": 1, "disagree": 0}}, "all methods": {"on_each_pair's_order": {"agree": 1, "disagree": 0}}, "HSE06-D3(BJ) against r²SCAN+rVV10": {"on_each_pair's_order": {"agree": 1, "disagree": 0}, "mean_difference": 0.15, "mean_absolute_difference_as_percent_of_the_mean_size": 16.2}, "rev-vdW-DF2 against r²SCAN+rVV10": {"on_each_pair's_order": {"agree": 1, "disagree": 0}, "mean_difference": 0.015, "mean_absolute_difference_as_percent_of_the_mean_size": 1.6}, "RPBE against r²SCAN+rVV10": {"on_each_pair's_order": {"agree": 1, "disagree": 0}, "mean_difference": 0.43, "mean_absolute_difference_as_percent_of_the_mean_size": 46.5}}}, {"quantity": "the adsorption energy, in eV"}]}